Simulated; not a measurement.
{"formula": "C20H18OS", "space_group": "P2_1", "property": "Bader charges", "method": {"name": "r²SCAN+rVV10, with Bader's analysis of the density", "program": "our DFT code", "known_error": "In our tests on over 100 crystals, our DFT code's and VASP's mean charges of an element differed by 0.01 e in the median, and by about 0.3 e at most, in perchlorates, where our DFT code's match a calculation with all the electrons."}, "notes": ["Sites are numbered by element in the order of the structure's list, and are given only where an element's atoms differ by 0.05 e or more.", "A Bader charge is not an oxidation state: in a salt it's usually smaller, and in an alloy it also counts how the atoms share the space.", "Our own script averages the atoms' charges, and gives any maximum of the density on a bond between two like atoms of a non-metal or metalloid to those atoms.", "The remaining notes are on the crystal's structure and ground state.", "In a crystal of molecules, the gap in r²SCAN+rVV10 was typically 35 to 45% narrower than by G₀W₀ in our tests."], "structure": {"cell": {"a": 9.086, "b": 9.273, "c": 9.687, "beta": 116.32}, "sites": [["C", "2a", 0.0305, 0, 0.0957], ["C", "2a", 0.0368, 0.6233, 0.7119], ["C", "2a", 0.0616, 0.5981, 0.8684], ["C", "2a", 0.0674, 0.6962, 0.498], ["C", "2a", 0.1119, 0.1533, 0.5635], ["C", "2a", 0.132, 0.1077, 0.4195], ["C", "2a", 0.1498, 0.6703, 0.665], ["C", "2a", 0.1639, 0.6332, 0.1328], ["C", "2a", 0.1744, 0.6738, 1.0023], ["C", "2a", 0.2116, 0.3556, 0.4776], ["C", "2a", 0.2297, 0.283, 0.6269], ["C", "2a", 0.2567, 0.2194, 0.4143], ["C", "2a", 0.3263, 0.6918, 0.759], ["C", "2a", 0.3368, 0.2366, 0.0585], ["C", "2a", 0.4071, 0.2267, 0.6926], ["C", "2a", 0.4028, 0.8172, 0.743], ["C", "2a", 0.4111, 0.11, 0.0441], ["C", "2a", 0.4221, 0.5882, 0.8665], ["C", "2a", 0.4255, 0.1821, 0.546], ["C", "2a", 0.4308, 0.34, 0.1652], ["H", "2a", 0.0876, 0.3948, 0.4054], ["H", "2a", 0.1214, 0.9261, 0.173], ["H", "2a", 0.1394, 0.0694, 0.651], ["H", "2a", 0.1766, -0.0026, 0.4239], ["H", "2a", 0.2018, 0.3486, 0.7057], ["H", "2a", 0.2293, 0.6738, 0.2487], ["H", "2a", 0.2064, 0.2541, 0.9881], ["H", "2a", 0.258, 0.7558, 1.0001], ["H", "2a", 0.2554, 0.2282, 0.3017], ["H", "2a", 0.2985, 0.4441, 0.4984], ["H", "2a", 0.3306, 0.8973, 0.6588], ["H", "2a", 0.3392, 0.0282, 0.9617], ["H", "2a", 0.3741, 0.4388, 0.1774], ["H", "2a", 0.3653, 0.4904, 0.8811], ["H", "2a", 0.4296, 0.1382, 0.7737], ["H", "2a", 0.4553, 0.0678, 0.5454], ["H", "2a", 0.4925, 0.3135, 0.7545], ["H", "2a", 0.4782, 0.7439, 0.4659], ["O", "2a", 0.1299, 0.7459, 0.4193], ["S", "2a", 0.0211, 0.4991, 0.096]], "relaxed_in": "r²SCAN+rVV10", "starting_structure": "a measured one from the Crystallography Open Database"}, "values": {"mean_charges_e": {"C": 0.01, "H": 0.04, "O": -1.22, "S": 0.3}, "charges_of_unlike_sites_e": {"C1": -0.28, "C2": -0.03, "C3": 0.02, "C4": 1.0, "C5": -0.02, "C6": 0.01, "C7": -0.04, "C8": -0.28, "C9": -0.01, "C10": -0.02, "C11": 0.03, "C12": 0.02, "C13": -0.01, "C14": -0.05, "C15": 0.0, "C16": -0.04, "C17": -0.04, "C18": -0.04, "C19": 0.0, "C20": -0.05, "H1": 0.0, "H2": 0.12, "H3": 0.02, "H4": 0.05, "H5": 0.02, "H6": 0.14, "H7": 0.06, "H8": 0.07, "H9": 0.03, "H10": 0.01, "H11": 0.05, "H12": 0.04, "H13": 0.06, "H14": 0.06, "H15": 0.01, "H16": -0.01, "H17": 0.0, "H18": 0.01}, "mean_basin_volumes_Å3": {"C": 9.7, "H": 6.7, "O": 19.1, "S": 24.8}}, "ground_state": {"method": "r²SCAN+rVV10", "program": "our DFT code", "energy_above_hull_meV_per_atom": 160, "magnetic_order": "none"}, "notes_on_the_results": {"notes": ["The basins leave out 2% of the cell, where the density is under 0.001 electrons per bohr³."]}, "run_times": {"this_property": ["Our DFT code, r²SCAN+rVV10 single point with Bader charges (80 atoms, 56 k-points): 30 s on 16 vCPUs (AMD EPYC)."]}}